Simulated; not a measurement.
{"formula": "In2MoO6", "space_group": "P4_2/mnm", "property": "point defect", "of": {"defect": "interstitial H"}, "method": {"name": "r²SCAN supercell at one k-point, searched from several starting structures in PBEsol, corrected for its size, and set against HSE06's band edges", "program": "VASP 6.6.1, with our DFT code for the band edges and the permittivity, and pydefect 0.10.1 for the correction"}, "notes": ["Charges from +1 to −1 were calculated, in a supercell of 72 atoms whose images lie 9.6 Å apart. There, at one mean-value k-point, away from Γ, VASP relaxed eleven defect structures with PBEsol, and then, with r²SCAN, the best at each charge that the defect held. A relaxation stops, often at its first step in the second functional, once it is predicted to gain under 4 meV more in the first or 8 meV in the second, and that gain is counted. One that runs out of steps may have up to 50 meV left. The size correction (after Kumagai and Oba) uses a static permittivity of 38 to 40 by axis.", "H₂ is taken as no richer than at 1000 K and 1 bar, and all else is at 0 K. Steam and hydrogen's other gaseous compounds are counted only as solids at 0 K, so in a crystal that hydrogen reduces easily the true formation energy is higher.", "Only its likeliest places were calculated, so a lower one may have been missed. Only the nearest neighbours are listed, so longer bonds may be left out.", "The remaining notes are on the crystal's structure and ground state.", "The gap in r²SCAN is typically 20 to 30% too narrow, by our tests."], "caution": "Some of these results are doubtful; see the notes after them.", "values": {"host_band_gap_eV": 2.32, "stable_charges": [1, 0], "further_charges_may_be_stable": true, "transition_levels": [{"charges": "+1/0", "above_valence_band_eV": 2.14, "below_conduction_band_eV": 0.18, "kind": "electron localised at the defect"}], "formation_energy_with_fermi_level_at_valence_band_top_eV": {"+1": -2.48, "0": -0.34}, "formation_energy_with_fermi_level_in_mid_gap_eV": -1.32, "growth_for_these_energies": {"favours_the_defect": "most", "chemical_potentials_from_elements_at_0_K_eV": {"H": -0.71}, "in_equilibrium_with": ["H₂ gas at 1000 K and 1 bar"]}, "unpaired_electrons": {"+1": 0, "0": 1}, "capture_of_a_carrier": {"charge_before": 0, "captures": "hole", "zero_phonon_line_eV": 2.14, "relaxation_energy_eV": 0.57, "mean_phonon_energy_meV": 82, "huang_rhys_factor": 6.9, "classical_barrier_to_nonradiative_capture_eV": 1.09, "emission_peak_if_radiative_eV": 1.57, "emission_width_at_300_K_eV": 0.53}}, "structure": {"cell": {"a": 4.815, "c": 9.549}, "sites": [["In", "4e", 0, 0, 0.3354], ["Mo", "2a", 0, 0, 0], ["O", "4f", 0.2827, 0.2827, 0], ["O", "8j", 0.3118, 0.3118, 0.3505]], "relaxed_in": "r²SCAN", "starting_structure": "a calculated one from the Alexandria database"}, "ground_state": {"method": "r²SCAN", "program": "our DFT code", "energy_above_hull_meV_per_atom": 79, "magnetic_order": "none"}, "notes_on_the_results": {"notes": ["Its formation energy is below zero at every Fermi level, so either the crystal takes up this defect in bulk, or a competing phase that would limit it isn't listed.", "Aligned by the mean electrostatic potential, HSE06's valence-band top lies 0.74 eV below r²SCAN's, and its conduction-band bottom 0.24 eV above r²SCAN's, whose gap is 1.33 eV with the supercell's settings. Unless it is said below, a deep level stays put while those edges move, so its depth changes by that edge's shift.", "At the level (+1/0) the electron is localised on a single Mo (one with 6 O neighbours). Its energy is taken from the orbital that it fills, in the distorted cell with that orbital empty, since r²SCAN would spread it out, and moves with the conduction-band bottom from r²SCAN to HSE06. It isn't known whether the defect can turn negative, since no starting structure put a second electron into the first one's distortion.", "At a charge of +1, it has 1 O at 1.00 Å. At a charge of 0 the defect has the localised electron. 66% of its orbital is on one Mo. The Mo's 6 bonds to O, of 1.79 to 2.25 Å, lengthen by between 0.00 and 0.07 Å.", "At a charge of 0 the defect can capture a hole from the valence-band top, which frees 2.14 eV. The atoms then move, by 1.6 amu^½ Å in mass-weighted distance, and give 0.57 eV to phonons, so the emission peaks at 1.57 eV. Of that relaxation, 0.27 eV is the correction for the cell's size, mostly for the ions' polarisation beyond it. The motion and its forces are only those within the cell. By the forces that set off that motion, the phonons' mean energy is 82 meV, and so the Huang–Rhys factor is 6.9. That makes the band 0.51 eV wide at half its height in the cold, and 0.53 eV at 300 K. The two states' parabolas cross 1.1 eV up, which is the classical barrier to capture without light. Any error in HSE06's gap passes into these energies. Stiff modes rule the phonons' mean energy, so the Huang–Rhys factor is a lower bound. The hole is taken from its band's edge, though by this method it first traps itself in this crystal, by 0.56 eV, which would lower the zero-phonon line by as much. In our tests in GaN, this method's emission peaks were 0.15 to 0.9 eV too low."], "on_the_method": {"known_error": "This sort of defect wasn't checked systematically, but donors' levels deeper than 0.1 eV were 0.4 eV from measured ones on average, and anion vacancies' 0.6 eV; formation energies were 0.5 eV off for Schottky and Frenkel pairs, nearly all in halides, and a like calculation of neutral oxygen vacancies was 0.8 eV off."}}, "run_times": {"this_property": ["Our DFT code, r²SCAN single point (18 atoms, 75 k-points): 8 s on 4 vCPUs (Intel Xeon 6975P-C).", "Our DFT code, HSE06 single point (18 atoms, 64 k-points): 39 s on 16 vCPUs (AMD EPYC).", "Our DFT code, r²SCAN single point with band energies (18 atoms, 108 k-points, bands at 4 k-points): 12 s on 4 vCPUs (AMD EPYC).", "Our DFT code, r²SCAN DFPT Γ-point phonons, permittivity and Born charges with their ground state (18 atoms, 100 k-points, further k-points of its own for the field's response): 76 s on 16 vCPUs (AMD EPYC).", "pydefect, finite-size charge corrections, 18 runs: 2 to 4 s each on 4 vCPUs, summing to 44 s.", "Its runs, timed or not, include those on the perfect crystal, and any on an element, but not those behind its hull of competing phases."]}}